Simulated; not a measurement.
{"formula": "SrSn2Cl6·5H2O", "space_group": "C2/c", "property": "point defect", "of": {"defect": "Sn vacancy"}, "method": {"name": "r²SCAN+rVV10 supercell at one k-point, searched from several starting structures in PBEsol, corrected for its size, and set against HSE06's band edges", "program": "VASP 6.6.1, with our DFT code for the band edges and the permittivity, and pydefect 0.10.1 for the correction"}, "notes": ["Charges from +2 to −2 were calculated, in a supercell of 96 atoms whose images lie 10.6 Å apart. There, at one mean-value k-point, away from Γ, VASP relaxed 38 defect structures with PBEsol, and then, with r²SCAN+rVV10, the best at each charge that the defect held. A relaxation stops, often at its first step in the second functional, once it is predicted to gain under 4 meV more in the first or 8 meV in the second, and that gain is counted. One that runs out of steps may have up to 50 meV left. The size correction (after Kumagai and Oba) uses a static permittivity of 9.8 to 15.2 by axis.", "Only the nearest neighbours are listed, so longer bonds may be left out.", "The remaining notes are on the crystal's structure and ground state.", "The gap in r²SCAN+rVV10 is typically 20 to 30% too narrow, by our tests."], "caution": "Some of these results are doubtful; see the notes after them.", "values": {"stable_charges": null, "transition_levels": null, "formation_energy_with_fermi_level_at_valence_band_top_eV": null, "formation_energy_with_fermi_level_in_mid_gap_eV": null}, "structure": {"cell": {"a": 14.737, "b": 11.898, "c": 8.95, "beta": 115.77}, "sites": [["Sr", "4e", 0, 0.0076, 0.25], ["Sn", "8f", 0.1331, 0.3954, 0.9806], ["O", "4e", 0, 0.218, 0.25], ["O", "8f", 0.0757, 0.0911, 0.5627], ["O", "8f", 0.1822, 0.0737, 0.3152], ["H", "8f", 0.0573, 0.2673, 0.2741], ["H", "8f", 0.0567, 0.1702, 0.5439], ["H", "8f", 0.1489, 0.0936, 0.6241], ["H", "8f", 0.1861, 0.117, 0.2259], ["H", "8f", 0.2226, 0.1152, 0.4157], ["Cl", "8f", 0.0576, 0.3668, 0.5935], ["Cl", "8f", 0.1416, 0.1739, 0.9634], ["Cl", "8f", 0.1909, 0.3592, 0.3004]], "relaxed_in": "r²SCAN+rVV10", "starting_structure": "a calculated one from the Materials Project"}, "ground_state": {"method": "r²SCAN+rVV10", "program": "our DFT code", "energy_above_hull_meV_per_atom": 2, "magnetic_order": "none"}, "notes_on_the_results": {"notes": ["The band edges are HSE06's, by our DFT code, 4.8 eV apart. Aligned by the mean electrostatic potential, HSE06's valence-band top lies 0.34 eV below r²SCAN+rVV10's, and its conduction-band bottom 0.26 eV above r²SCAN+rVV10's, whose gap is 4.22 eV with the supercell's settings. These values leave out spin–orbit coupling, which narrows the ground state's gap by 0.09 eV. Unless it is said below, a deep level stays put while those edges move, so its depth changes by that edge's shift.", "The defect's levels aren't settled, since at a charge of +2 and 0 the whole cell rearranged. Started from the same rearrangement, the perfect supercell gains nothing that matters in PBEsol, so the rearrangement is the defect's own, and reaches too far for this cell.", "The study goes on without counting those runs of the defect, so none of the numbers below is settled. As the Fermi level rises through the gap, the defect's charge goes from +2 to 0, then −1, then −2. (+2/0) isn't settled: at a charge of +1, its electron might trap itself in so polar a crystal, and no distortion that would trap it was calculated. Whatever that state's energy, the charges +2 and 0 cross 0.31 eV above the valence-band top and 4.51 eV below the conduction-band bottom. The charge of 0 may not be stable at all, since the state at a charge of +1 may lie lower. (0/−1) isn't settled: it comes out 1.55 eV above the valence-band top and 3.27 eV below the conduction-band bottom, but would move towards the trapped hole's level by as much as that one is too deep. The crossing (0/−2) doesn't depend on that, and lies 1.69 eV above the valence-band top. (−1/−2) lies 1.84 eV above the valence-band top and 2.99 eV below the conduction-band bottom: its hole traps itself on a single Sn (one with 3 Cl neighbours). That comes from the closed shell's own orbital, counted from the band edge, which avoids the self-interaction that spreads such a carrier. This level moves with that edge, so HSE06's shift is no part of its depth. In our tests a carrier that spreads this far over its neighbours came out 0.2 to 0.3 eV too deep in a cell of the usual size.", "At a charge of −2, its 4 nearest Cl (at first 2.61 to 3.16 Å away) move by up to 0.4 Å outwards. At a charge of 0, one Cl atom nearby moves 1.1 Å, and then has 3 H at 2.19 to 2.53 Å and 1 Sn at 2.51 Å, while 3 other Cl atoms move 0.6 to 0.8 Å. At a charge of +2, one Cl atom nearby moves 2.0 Å towards the site, and then has 1 Cl at 2.04 Å, while one other Cl atom moves 1.4 Å away from the site. At a charge of −1 the defect has the trapped hole. 43% of its orbital is on one Sn, with 49% in all on five Cl nearby. The Sn's 3 bonds to Cl, of 2.61 to 2.70 Å, shorten by 0.07 Å. The Sn moves 0.21 Å relative to those neighbours. Farther out, one Cl at 3.44 Å moves most, by 0.66 Å inwards.", "Formation energy, not settled: 0.13 eV with the Fermi level in mid-gap (0.94 eV at the valence-band top and −4.69 eV at the conduction-band bottom), with a chemical potential, counted from the element at 0 K, of −0.83 eV for Sn, in equilibrium with solid SnCl₂ from the Materials Project, solid SnCl₂·2H₂O from the Materials Project, solid SnO₂ from the Materials Project and solid SnCl₄·5H₂O from the Materials Project. By these energies the crystal can't form from Cl₂, H₂ and O₂ at 1000 K and 1 bar (−1.20 eV for Cl, −0.71 eV for H and −1.10 eV for O), so, of the growths that its competing phases allow, the one that needs the least of those gases is taken, whether or not it is the best. Where the energy is below zero, the defect would form until it had moved the Fermi level. These energies put the crystal 2 meV per atom above its competing phases of other formulas, which is within the functional's error, so it is taken as level with them, which narrows the chemical potentials' range or fixes them.", "At a charge of −1 the defect can capture an electron from the conduction-band bottom, which frees 2.99 eV. Its luminescence isn't settled, since its levels aren't, so these numbers are only for information. The atoms then move, by 7.3 amu^½ Å in mass-weighted distance, and give 1.37 eV to phonons, so the emission peaks at 1.61 eV. Of that relaxation, 0.37 eV is the correction for the cell's size, mostly for the ions' polarisation beyond it. The motion and its forces are only those within the cell. By the forces that set off that motion, the phonons' mean energy is 43 meV, and so the Huang–Rhys factor is 32. That makes the band 0.57 eV wide at half its height in the cold, and 0.69 eV at 300 K. The two states' parabolas cross 0.47 eV up, which is the classical barrier to capture without light. Any error in HSE06's gap passes into these energies.", "At a charge of +2 and 0 at least one starting structure didn't settle, or rearranged the whole cell, and is left out. At a charge of 0 or above, the vacancy's holes can bond the anions around it in many ways. So further starting structures brought those anions together, or moved one towards the empty site. The most promising new structures, if any, were also relaxed in r²SCAN+rVV10, and count where it finds them clearly lower. A still lower one isn't ruled out.", "These further numbers aren't settled. States at a charge of +2 and 0 aren't counted, since the whole cell rearranged. A state at a charge of +1 isn't counted, since this method can't put a further, loosely held hole on the same footing as the trapped first one. If they are counted, then by r²SCAN+rVV10's own states, at +2, +1, 0, −1 and −2, without the trapped one, (+2/0) lies 1.37 eV above the valence-band top, (0/−2) lies 1.69 eV above the valence-band top and the metastable (+2/+1) lies 1.82 eV above the valence-band top."], "on_the_method": {"known_error": "This sort of defect wasn't checked systematically, but donors' levels deeper than 0.1 eV were 0.4 eV from measured ones on average, and anion vacancies' 0.6 eV; formation energies were 0.5 eV off for Schottky and Frenkel pairs, nearly all in halides, and a like calculation of neutral oxygen vacancies was 0.8 eV off."}}, "run_times": {"this_property": ["Our DFT code, r²SCAN single point, 2 runs (48 atoms): 11 s (18 k-points) and 36 s (75 k-points) on 16 vCPUs.", "Our DFT code, r²SCAN single point with band energies, 3 runs (48 atoms, 18 k-points): from 26 s (bands at 45 k-points) to 37 s (bands at 75 k-points) on 16 vCPUs (AMD EPYC), summing to 93 s.", "Our DFT code, HSE06 single point with band energies (48 atoms, 12 k-points, bands at 4 k-points): 3.1 min on 32 vCPUs (AMD EPYC).", "Our DFT code, r²SCAN single point with band energies (48 atoms, 36 k-points, bands at 4 k-points): 13 s on 16 vCPUs (AMD EPYC).", "Our DFT code, r²SCAN DFPT Γ-point phonons, permittivity and Born charges with their ground state (48 atoms, 18 k-points, further k-points of its own for the field's response): 2.3 min on 16 vCPUs (AMD EPYC).", "pydefect, finite-size charge corrections, 41 runs: 2 to 5 s each on 4 vCPUs, summing to 1.9 min.", "Its runs, timed or not, include those on the perfect crystal, and any on an element, but not those behind its hull of competing phases."]}}